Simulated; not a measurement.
{"formula": "Ge3SiTe4", "space_group": "Pmn2_1", "property": "Bader charges", "method": {"name": "r²SCAN+rVV10, with Bader's analysis of the density", "program": "our DFT code", "known_error": "In our tests on over 100 crystals, our DFT code's and VASP's mean charges of an element differed by 0.01 e in the median, and by about 0.3 e at most, in perchlorates, where our DFT code's match a calculation with all the electrons."}, "notes": ["A Bader charge is not an oxidation state: in a salt it's usually smaller, and in an alloy it also counts how the atoms share the space.", "Our own script averages the atoms' charges, and gives any maximum of the density on a bond between two like atoms of a non-metal or metalloid to those atoms.", "The values leave out spin–orbit coupling.", "The remaining notes are on the crystal's structure and ground state.", "The ground state's two gaps alone don't show whether spin–orbit coupling has inverted the bands."], "caution": "The crystal's structure or ground state is in some doubt; see the notes after the results.", "structure": {"cell": {"a": 11.828, "b": 5.929, "c": 5.978}, "sites": [["Ge", "2a", 0, 0.233, 0], ["Ge", "4b", 0.25, 0.2628, 0.4998], ["Si", "2a", 0, 0.7764, 0.4968], ["Te", "2a", 0, 0.244, 0.5379], ["Te", "2a", 0, 0.7507, 0.0476], ["Te", "4b", 0.2465, 0.7504, 0.5385]], "relaxed_in": "r²SCAN+rVV10", "starting_structure": "a calculated one from the Alexandria database"}, "values": {"mean_charges_e": {"Ge": 0.39, "Si": 0.41, "Te": -0.4}, "mean_basin_volumes_Å3": {"Ge": 20.3, "Si": 19.6, "Te": 32.2}}, "ground_state": {"method": "r²SCAN+rVV10", "program": "our DFT code", "energy_above_hull_meV_per_atom": 110, "magnetic_order": "none"}, "notes_on_the_results": {"notes": ["The remaining notes are on the crystal's structure and ground state.", "In r²SCAN+rVV10, a gap as narrow as this crystal's is often half the real one, or less."]}, "run_times": {"this_property": ["Our DFT code, r²SCAN+rVV10 single point with Bader charges (16 atoms, 100 k-points): 17 s on 16 vCPUs (AMD EPYC)."]}}